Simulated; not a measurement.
{"formula": "Mg2Bi", "space_group": "P4/nmm", "property": "plasma frequency and Fermi velocity", "method": {"name": "r²SCAN+rVV10", "program": "The DFT code and BoltzTraP2 26.3.1", "known_error": "In our tests on 28 metals, its plasma frequencies missed the measured ones by 13% in the median and were mostly too high, most of all in the magnets Fe and FeSn, at 1.7 and 2.6 times the measured."}, "notes": ["BoltzTraP2 interpolated the bands from 144 irreducible k-points. The sums over the Fermi surface are at 300 K, without spin–orbit coupling. The plasma frequency is Drude's, unscreened. All electrons are taken to have one mean free path λ, which isn't calculated. Correlations that make electrons heavier are left out."], "caution": "The crystal's structure or ground state is in some doubt; see the notes after the results.", "structure": {"origin_choice": 2, "cell": {"a": 4.53, "c": 7.43}, "sites": [["Mg", "2a", 0.75, 0.25, 0], ["Mg", "2c", 0.25, 0.25, 0.3195], ["Bi", "2c", 0.25, 0.25, 0.7238]], "relaxed_in": "r²SCAN+rVV10", "starting_structure": "a calculated one from the Alexandria database"}, "values": {"plasma_frequency_eV": 5.47, "rms_fermi_velocity_1e5_m_per_s": 8.45, "resistivity_times_mean_free_path_1e-16_ohm_m2": 15.0, "lowest_plasma_frequency_eV": 4.39, "highest_plasma_frequency_eV": 5.93, "resistivity_times_mean_free_path_along_best_axis_1e-16_ohm_m2": 13.2, "resistivity_times_mean_free_path_along_worst_axis_1e-16_ohm_m2": 20.7}, "ground_state": {"method": "r²SCAN+rVV10", "program": "dft", "energy_above_hull_meV_per_atom": 91, "magnetic_order": "none"}, "notes_on_the_results": {"notes": ["The plasma frequency is 5.93 eV in the ab plane and 4.39 along c, with a root mean square of 5.47. On their own k-mesh, these sums have 0.41 states per eV and atom at the Fermi level.", "The resistivity times λ is 13.2 × 10⁻¹⁶ Ω m² in the ab plane and 20.7 along c, with a harmonic mean of 15.0.", "The remaining notes are on the crystal's structure and ground state.", "Another structure of this formula, one built by analogy with a form of Ca₂Bi, in space group I4/mmm, lies 52 meV per atom below the crystal."]}, "run_times": {"this_property": ["r²SCAN+rVV10 single point with band energies (6 atoms, 294 k-points, bands at 63 k-points): 14 s on 4 vCPUs (Intel Xeon).", "r²SCAN+rVV10 single point with band energies, 2 runs (6 atoms, 294 k-points): 4 s (bands at 144 k-points) and 7 s (bands at 320 k-points) on 16 vCPUs (AMD EPYC).", "BoltzTraP2, band interpolation and Boltzmann transport, 2 runs (6 atoms, 4 bands): 9 s (63 irreducible k-points) and 11 s (144 irreducible k-points) on 4 vCPUs (AMD EPYC).", "Together these used 5.2 vCPU-minutes."]}}